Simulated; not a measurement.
{"formula": "La6GeSi2Br3", "space_group": "C2/m", "property": "relaxed structure and formation energy", "method": {"name": "r²SCAN+rVV10", "program": "dft"}, "notes": ["A learned potential took the relaxation's first steps, and DFT finished it. No distortion of lower symmetry was looked for, except any that an order of spins or orbitals brings, so the crystal may be unstable against one.", "The hull is built from a list of measured and predicted phases of these elements, in the same method. Most of those were relaxed by a learned potential and then loosely by DFT, which in a few left the potential's cell as it was.", "The states at the Fermi level are averaged over about 0.1 eV.", "A label such as La1 counts that element's sites, in the structure's order.", "Our list of phases has no other structure of this formula, so none was compared."], "structure": {"cell": {"a": 19.276, "b": 4.387, "c": 8.85, "beta": 104.06}, "sites": [["La", "4i", 0.1611, 0, 0.1025], ["La", "4i", 0.1735, 0, 0.567], ["La", "4i", 0.4925, 0, 0.7644], ["Ge", "2a", 0, 0, 0], ["Si", "4i", 0.3334, 0, 0.6664], ["Br", "2c", 0, 0, 0.5], ["Br", "4i", 0.3339, 0, 0.1662]], "relaxed_in": "r²SCAN+rVV10", "before_relaxation": {"source": "a calculated one from the Alexandria database", "space_group": "C2/m", "cell": {"a": 19.429, "b": 4.402, "c": 8.924, "beta": 104.52}, "sites": [["La", "4i", 0.1609, 0, 0.1048], ["La", "4i", 0.1742, 0, 0.5654], ["La", "4i", 0.4915, 0, 0.7649], ["Ge", "2a", 0, 0, 0], ["Si", "4i", 0.3333, 0, 0.6661], ["Br", "2c", 0, 0, 0.5], ["Br", "4i", 0.3341, 0, 0.1663]]}}, "values": {"formation_energy_eV_per_atom": -1.371, "energy_above_hull_meV_per_atom": 0, "cohesive_energy_eV_per_atom": 5.0, "band_gap_eV": 0.0, "states_at_fermi_level_per_eV_per_atom": 0.45, "unenhanced_sommerfeld_coefficient_mJ_per_K2_per_mol_of_atoms": 1.07, "density_g_per_cm3": 5.5, "volume_Å3_per_atom": 30.25, "magnetic_order": "none", "dimensions_of_bonding": 3, "is_polar": false, "nearest_neighbours_Å": {"La–Si": 2.98, "La–Ge": 3.01, "La–Br": 3.24}, "neighbours": {"La1": "2 Si at 2.98 Å, 1 Ge at 3.02 Å and 3 Br (1 at 3.24 and 2 at 3.25 Å)", "La2": "3 Si at 2.99 Å and 3 Br at 3.25 Å", "La3": "1 Si at 2.98 Å, 2 Ge at 3.01 Å and 3 Br (2 at 3.24 and 1 at 3.25 Å)", "Ge": "6 La (4 at 3.01 and 2 at 3.02 Å) [octahedron, angles 85 to 95°]", "Si": "6 La (3 at 2.98 and 3 at 2.99 Å) [octahedron, angles 86 to 95°]", "Br1 and Br2": "6 La at 3.24 to 3.25 Å [BrLa₆ octahedron, angles 84 to 95°]"}, "lowest_mixture_of_other_formulas": [{"formula": "La2SiBr", "space_group": "R-3m", "share_of_atoms": 0.667, "formation_energy_eV_per_atom": -1.333, "structure_is_from": "Alexandria"}, {"formula": "La2GeBr", "space_group": "R-3m", "share_of_atoms": 0.333, "formation_energy_eV_per_atom": -1.444, "structure_is_from": "Alexandria"}], "energy_above_that_mixture_meV_per_atom": -1}, "notes_on_the_results": {"notes": ["Through its 3 Br, each La shares edges with 3 La, and corners with 9 La (La–Br–La 84 to 180°). That count leaves out Ge and Si.", "The formation energy is relative to double hcp La, diamond Ge, diamond Si and solid Br₂.", "No lower state came from starting with parallel spins."], "on_the_method": {"known_error": "On compounds with a large volume per atom in our tests, it missed measured formation enthalpies by 0.06 eV per atom and volumes by 1.7% on average. Its competing phases and elements may have used any of our builds. Put on one zero, their energies agreed within 0.13 meV per atom in nine of ten, but about one magnetic run in fifty ended in another state."}}, "run_times": {"relaxation_and_ground_state": ["The learned potential PET-MAD, first guess at the structure, which DFT may not use (12 atoms): 13 s on 4 vCPUs (AMD EPYC).", "r²SCAN+rVV10 single point (12 atoms, 24 k-points, spin-polarised): 42 s on 4 vCPUs (Intel Xeon).", "r²SCAN+rVV10 single point, 4 runs (12 atoms): from 11 s (96 k-points, light settings) to 27 s (288 k-points) on 16 vCPUs (Intel Xeon), summing to 69 s.", "r²SCAN+rVV10 relaxation (12 atoms, 120 k-points, 5 steps): 24 s on 16 vCPUs (Intel Xeon).", "r²SCAN+rVV10 single point with band energies (12 atoms, 135 k-points, bands at 196 k-points): 25 s on 16 vCPUs (Intel Xeon).", "Together these used 35 vCPU-minutes."]}}